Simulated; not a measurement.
{"material": "amorphous Nb₀.₇Zr₀.₃O₂.₀₁N₀.₂₂ on GaN", "family": "amorphous insulators on GaN and silicon carbide", "design": {"channel": "GaN", "host": "Nb", "guest": "Zr", "share": 0.3, "nitrogen": 0.1}, "what": "one periodic stack of amorphous Nb₀.₇Zr₀.₃O₂.₀₁N₀.₂₂ and GaN(0001), with two interfaces", "formula": "Ga120Nb23Zr10H18N129O73", "method": "Quenched from the melt with the learned potential PET-MAD, and partly relaxed in r²SCAN with the channel's inner planes held. The barriers use this stack's line-up, HSE06 edges for the channel, and dielectric-dependent PBE0 edges for the vibrating glass. The channel is two mirrored halves, whose backs are capped with hydrogen and face each other across a gap.", "check_against_measurements": {"summary": "Barriers for holes were compared with 18 photoemission values from three groups, mostly of simple oxides on GaN. A change of insulator within one group's values was 0.63 eV off, against 1.03 eV for predicting no change, but among the metal oxides alone it was hardly better than predicting no change. Barriers for electrons failed the same check (1.6 eV off, no better than no change), and oxynitrides, the interface's own dipole and the other properties are unchecked.", "properties": {"barrier for holes": {"bar": "missed, with an error in a change of 0.63 eV, where 0.5 was allowed and predicting no change gives 1.03", "least_change_taken_as_resolved": "0.65 eV"}}, "failed": {"barrier for electrons": "an error in a change of 1.63 eV, against a bar of 0.50 and 1.60 for predicting no change"}}, "known_limit": "Against 12 measured cases on GaN and SiC, ten of this method's conduction edges were within about 0.8 eV, as often high as low. MgO's was about 3 eV too low, and that of an oxide of Al and Ti 1.5 eV too high. So a change in the barrier for electrons between insulators was no better than predicting none.", "caveats": ["By our own rule, a cell is partly crystallised if its cations' strongest Bragg peak is over half a perfect crystal's. Glassy ones have 0.15 to 0.4 of it, and some lie between.", "The hybrid's gaps of these glasses can miss those of real films by about 2 eV either way. Silica's is 9.9 eV against a measured 8.9 (Afanas'ev and Stesmans, 2000), and MgO's barriers on GaN are 2.3 eV for holes and 0.1 for electrons, against a measured 1.2 and 2.8 (Supardan and colleagues, 2019)."], "quench_ps": 13.8, "partly_crystallised": false, "strongest_bragg_peak_of_the_cations": 0.289, "barriers_ev": {"electrons": 0.625, "holes": 0.526}, "r2scan_gap_at_one_k_point_ev": 1.95, "largest_force_left_ev_angstrom": 0.093, "structure_from_learned_potential": {"lattice_angstrom": [[9.567, 5.524, 0.0], [-9.567, 5.524, 0.0], [0.0, 0.0, 46.689]], "sites_fractional": [["Ga", 0.9985, 0.4992, 0.5944], ["Ga", 0.1587, 0.8252, 0.6015], ["Ga", 0.9965, 0.9991, 0.6012], ["Ga", 0.1668, 0.3322, 0.6028], ["Ga", 0.3251, 0.662, 0.6029], ["Ga", 0.328, 0.1642, 0.6002], ["Ga", 0.4992, 0.5007, 0.6026], ["Ga", 0.6623, 0.8292, 0.5984], ["Ga", 0.4948, 0.995, 0.6002], ["Ga", 0.6634, 0.331, 0.6016], ["Ga", 0.8298, 0.6659, 0.6008], ["Ga", 0.8268, 0.1606, 0.6018], ["N", 0.165, 0.6637, 0.5856], ["N", 0.3255, 0.9936, 0.5874], ["N", 0.1626, 0.1653, 0.5875], ["N", 0.3322, 0.4998, 0.5879], ["N", 0.4927, 0.8277, 0.5878], ["N", 0.4979, 0.3336, 0.5878], ["N", 0.663, 0.6631, 0.5863], ["N", 0.8301, 0.9982, 0.5862], ["N", 0.6633, 0.1642, 0.5873], ["N", 0.8301, 0.4969, 0.5874], ["N", 0.9962, 0.8321, 0.5877], ["N", 0.9963, 0.3291, 0.5886], ["Ga", 0.1686, 0.6679, 0.5443], ["Ga", 0.3321, 0.999, 0.5455], ["Ga", 0.1661, 0.1665, 0.5456], ["Ga", 0.3338, 0.5004, 0.5462], ["Ga", 0.4985, 0.8322, 0.5455], ["Ga", 0.4997, 0.3341, 0.5458], ["Ga", 0.6656, 0.6656, 0.5451], ["Ga", 0.8334, 0.9999, 0.5451], ["Ga", 0.6665, 0.1664, 0.5456], ["Ga", 0.8314, 0.4995, 0.5448], ["Ga", 0.9997, 0.8335, 0.5457], ["Ga", 0.9999, 0.3309, 0.5453], ["N", 0.0, 0.5, 0.5316], ["N", 0.1667, 0.8333, 0.5316], ["N", 0.0, 0.0, 0.5316], ["N", 0.1667, 0.3333, 0.5316], ["N", 0.3333, 0.6667, 0.5316], ["N", 0.3333, 0.1667, 0.5316], ["N", 0.5, 0.5, 0.5316], ["N", 0.6667, 0.8333, 0.5316], ["N", 0.5, 0.0, 0.5316], ["N", 0.6667, 0.3333, 0.5316], ["N", 0.8333, 0.6667, 0.5316], ["N", 0.8333, 0.1667, 0.5316], ["Ga", 0.0, 0.5, 0.4897], ["Ga", 0.1667, 0.8333, 0.4897], ["Ga", 0.0, 0.0, 0.4897], ["Ga", 0.1667, 0.3333, 0.4897], ["Ga", 0.3333, 0.6667, 0.4897], ["Ga", 0.3333, 0.1667, 0.4897], ["Ga", 0.5, 0.5, 0.4897], ["Ga", 0.6667, 0.8333, 0.4897], ["Ga", 0.5, 0.0, 0.4897], ["Ga", 0.6667, 0.3333, 0.4897], ["Ga", 0.8333, 0.6667, 0.4897], ["Ga", 0.8333, 0.1667, 0.4897], ["N", 0.1667, 0.6667, 0.476], ["N", 0.3333, 1.0, 0.476], ["N", 0.1667, 0.1667, 0.476], ["N", 0.3333, 0.5, 0.476], ["N", 0.5, 0.8333, 0.476], ["N", 0.5, 0.3333, 0.476], ["N", 0.6667, 0.6667, 0.476], ["N", 0.8333, 1.0, 0.476], ["N", 0.6667, 0.1667, 0.476], ["N", 0.8333, 0.5, 0.476], ["N", 0.0, 0.8333, 0.476], ["N", 1.0, 0.3333, 0.476], ["Ga", 0.1667, 0.6667, 0.4341], ["Ga", 0.3333, 1.0, 0.4341], ["Ga", 0.1667, 0.1667, 0.4341], ["Ga", 0.3333, 0.5, 0.4341], ["Ga", 0.5, 0.8333, 0.4341], ["Ga", 0.5, 0.3333, 0.4341], ["Ga", 0.6667, 0.6667, 0.4341], ["Ga", 0.8333, 1.0, 0.4341], ["Ga", 0.6667, 0.1667, 0.4341], ["Ga", 0.8333, 0.5, 0.4341], ["Ga", 0.0, 0.8333, 0.4341], ["Ga", 1.0, 0.3333, 0.4341], ["N", 0.0, 0.5, 0.4204], ["N", 0.1667, 0.8333, 0.4204], ["N", 0.0, 0.0, 0.4204], ["N", 0.1667, 0.3333, 0.4204], ["N", 0.3333, 0.6667, 0.4204], ["N", 0.3333, 0.1667, 0.4204], ["N", 0.5, 0.5, 0.4204], ["N", 0.6667, 0.8333, 0.4204], ["N", 0.5, 0.0, 0.4204], ["N", 0.6667, 0.3333, 0.4204], ["N", 0.8333, 0.6667, 0.4204], ["N", 0.8333, 0.1667, 0.4204], ["Ga", 0.0, 0.5, 0.3784], ["Ga", 0.1667, 0.8333, 0.3784], ["Ga", 0.0, 0.0, 0.3784], ["Ga", 0.1667, 0.3333, 0.3784], ["Ga", 0.3333, 0.6667, 0.3784], ["Ga", 0.3333, 0.1667, 0.3784], ["Ga", 0.5, 0.5, 0.3784], ["Ga", 0.6667, 0.8333, 0.3784], ["Ga", 0.5, 0.0, 0.3784], ["Ga", 0.6667, 0.3333, 0.3784], ["Ga", 0.8333, 0.6667, 0.3784], ["Ga", 0.8333, 0.1667, 0.3784], ["N", 0.1667, 0.6667, 0.3647], ["N", 0.3333, 1.0, 0.3647], ["N", 0.1667, 0.1667, 0.3647], ["N", 0.3333, 0.5, 0.3647], ["N", 0.5, 0.8333, 0.3647], ["N", 0.5, 0.3333, 0.3647], ["N", 0.6667, 0.6667, 0.3647], ["N", 0.8333, 1.0, 0.3647], ["N", 0.6667, 0.1667, 0.3647], ["N", 0.8333, 0.5, 0.3647], ["N", 0.0, 0.8333, 0.3647], ["N", 1.0, 0.3333, 0.3647], ["H", 0.3333, 1.0, 0.3429], ["H", 0.1667, 0.1667, 0.3429], ["H", 0.3333, 0.5, 0.3429], ["H", 0.5, 0.8333, 0.3429], ["H", 0.6667, 0.6667, 0.3429], ["H", 0.6667, 0.1667, 0.3429], ["H", 0.8333, 0.5, 0.3429], ["H", 0.0, 0.8333, 0.3429], ["H", 1.0, 0.3333, 0.3429], ["Ga", 0.0013, 0.5051, 0.0019], ["Ga", 0.1658, 0.8385, 0.0019], ["Ga", 0.0034, 0.0038, 0.9998], ["Ga", 0.1685, 0.3356, 0.9979], ["Ga", 0.3313, 0.6742, 0.9983], ["Ga", 0.3371, 0.1733, 0.9985], ["Ga", 0.504, 0.5055, 0.001], ["Ga", 0.6683, 0.8345, 0.0022], ["Ga", 0.5024, 0.0036, 0.0002], ["Ga", 0.6693, 0.3402, 0.0027], ["Ga", 0.8398, 0.6757, 0.0014], ["Ga", 0.8356, 0.1679, 0.999], ["N", 0.1686, 0.6717, 0.0148], ["N", 0.3365, 0.0067, 0.0128], ["N", 0.1703, 0.1725, 0.0131], ["N", 0.3328, 0.5049, 0.0115], ["N", 0.4995, 0.835, 0.0143], ["N", 0.5, 0.3369, 0.0146], ["N", 0.6689, 0.6691, 0.0149], ["N", 0.8352, 0.003, 0.0137], ["N", 0.6711, 0.1715, 0.0129], ["N", 0.8372, 0.5068, 0.0151], ["N", 0.002, 0.8407, 0.0156], ["N", 0.0028, 0.3359, 0.0125], ["Ga", 0.1677, 0.6676, 0.056], ["Ga", 0.334, 0.0015, 0.0552], ["Ga", 0.1675, 0.1675, 0.055], ["Ga", 0.3327, 0.5007, 0.0547], ["Ga", 0.4992, 0.8329, 0.0557], ["Ga", 0.4992, 0.3333, 0.056], ["Ga", 0.667, 0.6667, 0.0562], ["Ga", 0.8341, 0.0005, 0.0555], ["Ga", 0.6676, 0.1669, 0.0554], ["Ga", 0.8343, 0.5014, 0.0564], ["Ga", 0.0001, 0.8344, 0.0564], ["Ga", 0.0008, 0.3333, 0.0551], ["N", 0.0, 0.5, 0.0693], ["N", 0.1667, 0.8333, 0.0693], ["N", 0.0, 0.0, 0.0693], ["N", 0.1667, 0.3333, 0.0693], ["N", 0.3333, 0.6667, 0.0693], ["N", 0.3333, 0.1667, 0.0693], ["N", 0.5, 0.5, 0.0693], ["N", 0.6667, 0.8333, 0.0693], ["N", 0.5, 0.0, 0.0693], ["N", 0.6667, 0.3333, 0.0693], ["N", 0.8333, 0.6667, 0.0693], ["N", 0.8333, 0.1667, 0.0693], ["Ga", 0.0, 0.5, 0.1113], ["Ga", 0.1667, 0.8333, 0.1113], ["Ga", 0.0, 0.0, 0.1113], ["Ga", 0.1667, 0.3333, 0.1113], ["Ga", 0.3333, 0.6667, 0.1113], ["Ga", 0.3333, 0.1667, 0.1113], ["Ga", 0.5, 0.5, 0.1113], ["Ga", 0.6667, 0.8333, 0.1113], ["Ga", 0.5, 0.0, 0.1113], ["Ga", 0.6667, 0.3333, 0.1113], ["Ga", 0.8333, 0.6667, 0.1113], ["Ga", 0.8333, 0.1667, 0.1113], ["N", 0.1667, 0.6667, 0.125], ["N", 0.3333, 1.0, 0.125], ["N", 0.1667, 0.1667, 0.125], ["N", 0.3333, 0.5, 0.125], ["N", 0.5, 0.8333, 0.125], ["N", 0.5, 0.3333, 0.125], ["N", 0.6667, 0.6667, 0.125], ["N", 0.8333, 1.0, 0.125], ["N", 0.6667, 0.1667, 0.125], ["N", 0.8333, 0.5, 0.125], ["N", 0.0, 0.8333, 0.125], ["N", 1.0, 0.3333, 0.125], ["Ga", 0.1667, 0.6667, 0.1669], ["Ga", 0.3333, 1.0, 0.1669], ["Ga", 0.1667, 0.1667, 0.1669], ["Ga", 0.3333, 0.5, 0.1669], ["Ga", 0.5, 0.8333, 0.1669], ["Ga", 0.5, 0.3333, 0.1669], ["Ga", 0.6667, 0.6667, 0.1669], ["Ga", 0.8333, 1.0, 0.1669], ["Ga", 0.6667, 0.1667, 0.1669], ["Ga", 0.8333, 0.5, 0.1669], ["Ga", 0.0, 0.8333, 0.1669], ["Ga", 1.0, 0.3333, 0.1669], ["N", 0.0, 0.5, 0.1806], ["N", 0.1667, 0.8333, 0.1806], ["N", 0.0, 0.0, 0.1806], ["N", 0.1667, 0.3333, 0.1806], ["N", 0.3333, 0.6667, 0.1806], ["N", 0.3333, 0.1667, 0.1806], ["N", 0.5, 0.5, 0.1806], ["N", 0.6667, 0.8333, 0.1806], ["N", 0.5, 0.0, 0.1806], ["N", 0.6667, 0.3333, 0.1806], ["N", 0.8333, 0.6667, 0.1806], ["N", 0.8333, 0.1667, 0.1806], ["Ga", 0.0, 0.5, 0.2225], ["Ga", 0.1667, 0.8333, 0.2225], ["Ga", 0.0, 0.0, 0.2225], ["Ga", 0.1667, 0.3333, 0.2225], ["Ga", 0.3333, 0.6667, 0.2225], ["Ga", 0.3333, 0.1667, 0.2225], ["Ga", 0.5, 0.5, 0.2225], ["Ga", 0.6667, 0.8333, 0.2225], ["Ga", 0.5, 0.0, 0.2225], ["Ga", 0.6667, 0.3333, 0.2225], ["Ga", 0.8333, 0.6667, 0.2225], ["Ga", 0.8333, 0.1667, 0.2225], ["N", 0.1667, 0.6667, 0.2362], ["N", 0.3333, 1.0, 0.2362], ["N", 0.1667, 0.1667, 0.2362], ["N", 0.3333, 0.5, 0.2362], ["N", 0.5, 0.8333, 0.2362], ["N", 0.5, 0.3333, 0.2362], ["N", 0.6667, 0.6667, 0.2362], ["N", 0.8333, 1.0, 0.2362], ["N", 0.6667, 0.1667, 0.2362], ["N", 0.8333, 0.5, 0.2362], ["N", 0.0, 0.8333, 0.2362], ["N", 1.0, 0.3333, 0.2362], ["H", 0.3333, 1.0, 0.2581], ["H", 0.1667, 0.1667, 0.2581], ["H", 0.3333, 0.5, 0.2581], ["H", 0.5, 0.8333, 0.2581], ["H", 0.6667, 0.6667, 0.2581], ["H", 0.6667, 0.1667, 0.2581], ["H", 0.8333, 0.5, 0.2581], ["H", 0.0, 0.8333, 0.2581], ["H", 1.0, 0.3333, 0.2581], ["O", 0.5023, 0.5215, 0.6427], ["N", 0.7035, 0.5173, 0.6973], ["O", 0.1163, 0.737, 0.8415], ["O", 0.1101, 0.7465, 0.6373], ["O", 0.2606, 0.2752, 0.8981], ["N", 0.0143, 0.0154, 0.9594], ["Zr", 0.8683, 0.7766, 0.7657], ["Nb", 0.5173, 0.8418, 0.9422], ["N", 0.3937, 0.3894, 0.8364], ["Nb", 0.6864, 0.6345, 0.6694], ["O", 0.0786, 0.4963, 0.7411], ["N", 0.8385, 0.6986, 0.9609], ["Nb", 0.9609, 0.2607, 0.8589], ["O", 0.7502, 0.3466, 0.7429], ["N", 0.319, 0.7086, 0.9572], ["N", 0.2684, 0.8201, 0.7593], ["O", 0.6634, 0.816, 0.8574], ["Nb", 0.0018, 0.1563, 0.9374], ["O", 0.2364, 0.5815, 0.6945], ["Zr", 0.8844, 0.6154, 0.8256], ["O", 0.3401, 0.1587, 0.6396], ["O", 0.3558, 0.9691, 0.8143], ["O", 0.5161, 0.3597, 0.7735], ["Nb", 0.2539, 0.2258, 0.8596], ["O", 0.7479, 0.8651, 0.7961], ["Nb", 0.7083, 0.4496, 0.8804], ["O", 0.352, 0.1255, 0.8508], ["O", 0.3297, 0.8096, 0.8829], ["O", 0.4058, 0.622, 0.7451], ["O", 0.1917, 0.0929, 0.7978], ["Nb", 0.1514, 0.1277, 0.761], ["O", 0.5166, 0.5113, 0.9608], ["O", 0.9778, 0.9999, 0.6406], ["O", 0.6769, 0.5355, 0.8461], ["O", 0.7333, 0.6175, 0.7941], ["O", 0.3419, 0.6292, 0.8538], ["O", 0.5593, 0.4469, 0.9094], ["O", 0.1026, 0.0303, 0.8589], ["O", 0.9677, 0.004, 0.9084], ["O", 0.9681, 0.9855, 0.7576], ["Zr", 0.3695, 0.3545, 0.9355], ["Nb", 0.8467, 0.507, 0.7145], ["O", 0.5305, 0.671, 0.6885], ["O", 0.6467, 0.8217, 0.9626], ["O", 0.2336, 0.0746, 0.7339], ["Zr", 0.873, 0.8877, 0.8713], ["O", 0.8136, 0.7443, 0.9052], ["Nb", 0.4301, 0.9298, 0.7802], ["O", 0.8132, 0.1235, 0.6406], ["O", 0.927, 0.5103, 0.7971], ["O", 0.5035, 0.8281, 0.805], ["O", 0.564, 0.8868, 0.7543], ["O", 0.7327, 0.981, 0.6966], ["Nb", 0.5802, 0.8264, 0.7133], ["Zr", 0.0889, 0.6217, 0.7722], ["O", 0.4594, 0.5697, 0.7987], ["O", 0.8161, 0.8097, 0.6822], ["Zr", 0.5352, 0.1364, 0.8397], ["Nb", 0.5506, 0.4569, 0.8101], ["O", 0.3546, 0.2095, 0.9594], ["Nb", 0.2422, 0.4803, 0.7302], ["O", 0.5193, 0.9912, 0.9613], ["O", 0.8867, 0.5175, 0.863], ["O", 0.6735, 0.8273, 0.6382], ["O", 0.8823, 0.0557, 0.8494], ["O", 0.6455, 0.3061, 0.641], ["O", 0.5596, 0.9769, 0.8526], ["Nb", 0.7019, 0.529, 0.942], ["O", 0.6134, 0.3141, 0.815], ["O", 0.7875, 0.6273, 0.6383], ["O", 0.6156, 0.2628, 0.8755], ["O", 0.6334, 0.1065, 0.7986], ["O", 0.4592, 0.1283, 0.6953], ["N", 0.967, 0.5334, 0.6834], ["O", 0.1138, 0.5739, 0.9055], ["O", 0.091, 0.467, 0.8496], ["N", 0.1322, 0.2805, 0.8386], ["O", 0.286, 0.6421, 0.642], ["Nb", 0.4877, 0.1527, 0.6565], ["O", 0.0176, 0.529, 0.9625], ["O", 0.1849, 0.8236, 0.6942], ["O", 0.9286, 0.8069, 0.8406], ["O", 0.8098, 0.493, 0.9156], ["O", 0.182, 0.3104, 0.7559], ["Zr", 0.3287, 0.9623, 0.721], ["O", 0.8696, 0.1656, 0.9593], ["Nb", 0.967, 0.8441, 0.9335], ["Zr", 0.7058, 0.9911, 0.8247], ["O", 0.4479, 0.8711, 0.7056], ["O", 0.0807, 0.791, 0.9137], ["O", 0.1889, 0.3504, 0.641], ["O", 0.6001, 0.9422, 0.9073], ["O", 0.2874, 0.388, 0.7025], ["Nb", 0.5734, 0.7432, 0.7773], ["O", 0.2023, 0.5442, 0.7961], ["O", 0.1723, 0.3182, 0.9551], ["O", 0.9677, 0.2386, 0.898], ["O", 0.6877, 0.7487, 0.7444], ["N", 0.4799, 0.0947, 0.755], ["Nb", 0.8156, 0.972, 0.6588], ["O", 0.6772, 0.3847, 0.9647], ["O", 0.4824, 0.9984, 0.6397], ["O", 0.1297, 0.8244, 0.9632], ["O", 0.7938, 0.2166, 0.8411], ["Nb", 0.143, 0.6781, 0.9413], ["Zr", 0.3262, 0.4987, 0.6651], ["Nb", 0.1711, 0.6487, 0.869], ["O", 0.9325, 0.6605, 0.7422], ["Nb", 0.5055, 0.7997, 0.8789], ["O", 0.4657, 0.6827, 0.91], ["Zr", 0.1547, 0.9365, 0.8266], ["Nb", 0.1446, 0.6721, 0.6708], ["O", 0.0264, 0.7895, 0.793], ["Nb", 0.6174, 0.2561, 0.7717], ["Nb", 0.2649, 0.4781, 0.8259]]}, "structure_after_r2scan": {"lattice_angstrom": [[9.567, 5.524, 0.0], [-9.567, 5.524, 0.0], [0.0, 0.0, 46.689]], "sites_fractional": [["Ga", 0.0009, 0.4996, 0.5954], ["Ga", 0.1608, 0.823, 0.602], ["Ga", 0.9989, 0.9978, 0.6014], ["Ga", 0.1692, 0.3313, 0.6028], ["Ga", 0.3275, 0.6604, 0.6028], ["Ga", 0.3303, 0.163, 0.6006], ["Ga", 0.5019, 0.4997, 0.6025], ["Ga", 0.6651, 0.8289, 0.5988], ["Ga", 0.4966, 0.9941, 0.6], ["Ga", 0.6655, 0.3297, 0.6016], ["Ga", 0.8316, 0.6642, 0.6008], ["Ga", 0.8289, 0.1595, 0.6021], ["N", 0.1676, 0.6627, 0.5856], ["N", 0.327, 0.9925, 0.5875], ["N", 0.1649, 0.1642, 0.5876], ["N", 0.3347, 0.4988, 0.5878], ["N", 0.4952, 0.8268, 0.5878], ["N", 0.4997, 0.3322, 0.5878], ["N", 0.6652, 0.6628, 0.5864], ["N", 0.8326, 0.9974, 0.5863], ["N", 0.6655, 0.163, 0.5873], ["N", 0.8318, 0.4956, 0.5873], ["N", 0.9986, 0.8306, 0.5878], ["N", 0.9983, 0.3289, 0.5888], ["Ga", 0.1686, 0.6677, 0.5444], ["Ga", 0.3321, 0.9989, 0.5457], ["Ga", 0.1664, 0.1664, 0.5458], ["Ga", 0.3341, 0.5004, 0.5462], ["Ga", 0.4988, 0.832, 0.5457], ["Ga", 0.4999, 0.3339, 0.5459], ["Ga", 0.6658, 0.6656, 0.5452], ["Ga", 0.8336, 0.9998, 0.5452], ["Ga", 0.6668, 0.1663, 0.5457], ["Ga", 0.8318, 0.4994, 0.5449], ["Ga", 0.0, 0.8334, 0.5459], ["Ga", 0.0, 0.3312, 0.5456], ["N", 0.0, 0.5, 0.5316], ["N", 0.1667, 0.8333, 0.5316], ["N", 0.0, 0.0, 0.5316], ["N", 0.1667, 0.3333, 0.5316], ["N", 0.3333, 0.6667, 0.5316], ["N", 0.3333, 0.1667, 0.5316], ["N", 0.5, 0.5, 0.5316], ["N", 0.6667, 0.8333, 0.5316], ["N", 0.5, 0.0, 0.5316], ["N", 0.6667, 0.3333, 0.5316], ["N", 0.8333, 0.6667, 0.5316], ["N", 0.8333, 0.1667, 0.5316], ["Ga", 0.0, 0.5, 0.4897], ["Ga", 0.1667, 0.8333, 0.4897], ["Ga", 0.0, 0.0, 0.4897], ["Ga", 0.1667, 0.3333, 0.4897], ["Ga", 0.3333, 0.6667, 0.4897], ["Ga", 0.3333, 0.1667, 0.4897], ["Ga", 0.5, 0.5, 0.4897], ["Ga", 0.6667, 0.8333, 0.4897], ["Ga", 0.5, 0.0, 0.4897], ["Ga", 0.6667, 0.3333, 0.4897], ["Ga", 0.8333, 0.6667, 0.4897], ["Ga", 0.8333, 0.1667, 0.4897], ["N", 0.1667, 0.6667, 0.476], ["N", 0.3333, 1.0, 0.476], ["N", 0.1667, 0.1667, 0.476], ["N", 0.3333, 0.5, 0.476], ["N", 0.5, 0.8333, 0.476], ["N", 0.5, 0.3333, 0.476], ["N", 0.6667, 0.6667, 0.476], ["N", 0.8333, 1.0, 0.476], ["N", 0.6667, 0.1667, 0.476], ["N", 0.8333, 0.5, 0.476], ["N", 0.0, 0.8333, 0.476], ["N", 1.0, 0.3333, 0.476], ["Ga", 0.1667, 0.6667, 0.4341], ["Ga", 0.3333, 1.0, 0.4341], ["Ga", 0.1667, 0.1667, 0.4341], ["Ga", 0.3333, 0.5, 0.4341], ["Ga", 0.5, 0.8333, 0.4341], ["Ga", 0.5, 0.3333, 0.4341], ["Ga", 0.6667, 0.6667, 0.4341], ["Ga", 0.8333, 1.0, 0.4341], ["Ga", 0.6667, 0.1667, 0.4341], ["Ga", 0.8333, 0.5, 0.4341], ["Ga", 0.0, 0.8333, 0.4341], ["Ga", 1.0, 0.3333, 0.4341], ["N", 0.0, 0.5, 0.4204], ["N", 0.1667, 0.8333, 0.4204], ["N", 0.0, 0.0, 0.4204], ["N", 0.1667, 0.3333, 0.4204], ["N", 0.3333, 0.6667, 0.4204], ["N", 0.3333, 0.1667, 0.4204], ["N", 0.5, 0.5, 0.4204], ["N", 0.6667, 0.8333, 0.4204], ["N", 0.5, 0.0, 0.4204], ["N", 0.6667, 0.3333, 0.4204], ["N", 0.8333, 0.6667, 0.4204], ["N", 0.8333, 0.1667, 0.4204], ["Ga", 0.0, 0.5, 0.3784], ["Ga", 0.1667, 0.8333, 0.3784], ["Ga", 0.0, 0.0, 0.3784], ["Ga", 0.1667, 0.3333, 0.3784], ["Ga", 0.3333, 0.6667, 0.3784], ["Ga", 0.3333, 0.1667, 0.3784], ["Ga", 0.5, 0.5, 0.3784], ["Ga", 0.6667, 0.8333, 0.3784], ["Ga", 0.5, 0.0, 0.3784], ["Ga", 0.6667, 0.3333, 0.3784], ["Ga", 0.8333, 0.6667, 0.3784], ["Ga", 0.8333, 0.1667, 0.3784], ["N", 0.1667, 0.6667, 0.3647], ["N", 0.3333, 1.0, 0.3647], ["N", 0.1667, 0.1667, 0.3647], ["N", 0.3333, 0.5, 0.3647], ["N", 0.5, 0.8333, 0.3647], ["N", 0.5, 0.3333, 0.3647], ["N", 0.6667, 0.6667, 0.3647], ["N", 0.8333, 1.0, 0.3647], ["N", 0.6667, 0.1667, 0.3647], ["N", 0.8333, 0.5, 0.3647], ["N", 0.0, 0.8333, 0.3647], ["N", 1.0, 0.3333, 0.3647], ["H", 0.3333, 1.0, 0.3429], ["H", 0.1667, 0.1667, 0.3429], ["H", 0.3333, 0.5, 0.3429], ["H", 0.5, 0.8333, 0.3429], ["H", 0.6667, 0.6667, 0.3429], ["H", 0.6667, 0.1667, 0.3429], ["H", 0.8333, 0.5, 0.3429], ["H", 0.0, 0.8333, 0.3429], ["H", 1.0, 0.3333, 0.3429], ["Ga", 0.0024, 0.5044, 0.0017], ["Ga", 0.1655, 0.8373, 0.0015], ["Ga", 0.0047, 0.0034, 0.9998], ["Ga", 0.1702, 0.3348, 0.9975], ["Ga", 0.3327, 0.6747, 0.9978], ["Ga", 0.3381, 0.1723, 0.9984], ["Ga", 0.5052, 0.5049, 1.0], ["Ga", 0.669, 0.8344, 0.0018], ["Ga", 0.5036, 0.0037, 0.9999], ["Ga", 0.6703, 0.3404, 0.0018], ["Ga", 0.8398, 0.6742, 0.0011], ["Ga", 0.8376, 0.1675, 0.9987], ["N", 0.1693, 0.6714, 0.0146], ["N", 0.3368, 0.0053, 0.0127], ["N", 0.1719, 0.1724, 0.0132], ["N", 0.3344, 0.5049, 0.0111], ["N", 0.5008, 0.8352, 0.0141], ["N", 0.5014, 0.3369, 0.0143], ["N", 0.6691, 0.6685, 0.0145], ["N", 0.8361, 0.0026, 0.0136], ["N", 0.6728, 0.1719, 0.0125], ["N", 0.838, 0.5059, 0.0149], ["N", 0.0023, 0.8395, 0.0155], ["N", 0.0044, 0.3355, 0.0123], ["Ga", 0.1677, 0.6676, 0.0558], ["Ga", 0.3339, 0.0012, 0.0551], ["Ga", 0.1676, 0.1677, 0.055], ["Ga", 0.333, 0.5008, 0.0544], ["Ga", 0.4993, 0.8329, 0.0555], ["Ga", 0.4994, 0.3335, 0.0557], ["Ga", 0.6668, 0.6666, 0.0559], ["Ga", 0.8341, 0.0004, 0.0554], ["Ga", 0.6678, 0.1671, 0.0551], ["Ga", 0.8342, 0.5013, 0.0561], ["Ga", 0.0, 0.8342, 0.0563], ["Ga", 0.001, 0.3332, 0.055], ["N", 0.0, 0.5, 0.0693], ["N", 0.1667, 0.8333, 0.0693], ["N", 0.0, 0.0, 0.0693], ["N", 0.1667, 0.3333, 0.0693], ["N", 0.3333, 0.6667, 0.0693], ["N", 0.3333, 0.1667, 0.0693], ["N", 0.5, 0.5, 0.0693], ["N", 0.6667, 0.8333, 0.0693], ["N", 0.5, 0.0, 0.0693], ["N", 0.6667, 0.3333, 0.0693], ["N", 0.8333, 0.6667, 0.0693], ["N", 0.8333, 0.1667, 0.0693], ["Ga", 0.0, 0.5, 0.1113], ["Ga", 0.1667, 0.8333, 0.1113], ["Ga", 0.0, 0.0, 0.1113], ["Ga", 0.1667, 0.3333, 0.1113], ["Ga", 0.3333, 0.6667, 0.1113], ["Ga", 0.3333, 0.1667, 0.1113], ["Ga", 0.5, 0.5, 0.1113], ["Ga", 0.6667, 0.8333, 0.1113], ["Ga", 0.5, 0.0, 0.1113], ["Ga", 0.6667, 0.3333, 0.1113], ["Ga", 0.8333, 0.6667, 0.1113], ["Ga", 0.8333, 0.1667, 0.1113], ["N", 0.1667, 0.6667, 0.125], ["N", 0.3333, 1.0, 0.125], ["N", 0.1667, 0.1667, 0.125], ["N", 0.3333, 0.5, 0.125], ["N", 0.5, 0.8333, 0.125], ["N", 0.5, 0.3333, 0.125], ["N", 0.6667, 0.6667, 0.125], ["N", 0.8333, 1.0, 0.125], ["N", 0.6667, 0.1667, 0.125], ["N", 0.8333, 0.5, 0.125], ["N", 0.0, 0.8333, 0.125], ["N", 1.0, 0.3333, 0.125], ["Ga", 0.1667, 0.6667, 0.1669], ["Ga", 0.3333, 1.0, 0.1669], ["Ga", 0.1667, 0.1667, 0.1669], ["Ga", 0.3333, 0.5, 0.1669], ["Ga", 0.5, 0.8333, 0.1669], ["Ga", 0.5, 0.3333, 0.1669], ["Ga", 0.6667, 0.6667, 0.1669], ["Ga", 0.8333, 1.0, 0.1669], ["Ga", 0.6667, 0.1667, 0.1669], ["Ga", 0.8333, 0.5, 0.1669], ["Ga", 0.0, 0.8333, 0.1669], ["Ga", 1.0, 0.3333, 0.1669], ["N", 0.0, 0.5, 0.1806], ["N", 0.1667, 0.8333, 0.1806], ["N", 0.0, 0.0, 0.1806], ["N", 0.1667, 0.3333, 0.1806], ["N", 0.3333, 0.6667, 0.1806], ["N", 0.3333, 0.1667, 0.1806], ["N", 0.5, 0.5, 0.1806], ["N", 0.6667, 0.8333, 0.1806], ["N", 0.5, 0.0, 0.1806], ["N", 0.6667, 0.3333, 0.1806], ["N", 0.8333, 0.6667, 0.1806], ["N", 0.8333, 0.1667, 0.1806], ["Ga", 0.0, 0.5, 0.2225], ["Ga", 0.1667, 0.8333, 0.2225], ["Ga", 0.0, 0.0, 0.2225], ["Ga", 0.1667, 0.3333, 0.2225], ["Ga", 0.3333, 0.6667, 0.2225], ["Ga", 0.3333, 0.1667, 0.2225], ["Ga", 0.5, 0.5, 0.2225], ["Ga", 0.6667, 0.8333, 0.2225], ["Ga", 0.5, 0.0, 0.2225], ["Ga", 0.6667, 0.3333, 0.2225], ["Ga", 0.8333, 0.6667, 0.2225], ["Ga", 0.8333, 0.1667, 0.2225], ["N", 0.1667, 0.6667, 0.2362], ["N", 0.3333, 1.0, 0.2362], ["N", 0.1667, 0.1667, 0.2362], ["N", 0.3333, 0.5, 0.2362], ["N", 0.5, 0.8333, 0.2362], ["N", 0.5, 0.3333, 0.2362], ["N", 0.6667, 0.6667, 0.2362], ["N", 0.8333, 1.0, 0.2362], ["N", 0.6667, 0.1667, 0.2362], ["N", 0.8333, 0.5, 0.2362], ["N", 0.0, 0.8333, 0.2362], ["N", 1.0, 0.3333, 0.2362], ["H", 0.3333, 1.0, 0.2581], ["H", 0.1667, 0.1667, 0.2581], ["H", 0.3333, 0.5, 0.2581], ["H", 0.5, 0.8333, 0.2581], ["H", 0.6667, 0.6667, 0.2581], ["H", 0.6667, 0.1667, 0.2581], ["H", 0.8333, 0.5, 0.2581], ["H", 0.0, 0.8333, 0.2581], ["H", 1.0, 0.3333, 0.2581], ["O", 0.5078, 0.5197, 0.6423], ["N", 0.7083, 0.5102, 0.697], ["O", 0.1147, 0.7191, 0.8411], ["O", 0.116, 0.743, 0.6375], ["O", 0.259, 0.259, 0.8983], ["N", 0.0176, 0.0111, 0.9595], ["Zr", 0.8744, 0.7641, 0.7651], ["Nb", 0.5212, 0.8455, 0.9418], ["N", 0.391, 0.37, 0.8354], ["Nb", 0.6924, 0.6297, 0.6694], ["O", 0.0852, 0.4858, 0.7411], ["N", 0.8395, 0.695, 0.9608], ["Nb", 0.9629, 0.2527, 0.8593], ["O", 0.7532, 0.3343, 0.7422], ["N", 0.3215, 0.7096, 0.9568], ["N", 0.2749, 0.807, 0.759], ["O", 0.6687, 0.8052, 0.8583], ["Nb", 0.0057, 0.1521, 0.9369], ["O", 0.2426, 0.574, 0.6947], ["Zr", 0.8841, 0.5997, 0.8255], ["O", 0.3438, 0.1567, 0.6399], ["O", 0.3561, 0.9492, 0.8143], ["O", 0.5185, 0.3441, 0.7734], ["Nb", 0.2502, 0.209, 0.8594], ["O", 0.756, 0.8578, 0.7962], ["Nb", 0.705, 0.4324, 0.8801], ["O", 0.3488, 0.108, 0.8495], ["O", 0.3343, 0.8052, 0.8818], ["O", 0.4119, 0.606, 0.7461], ["O", 0.1901, 0.077, 0.7974], ["Nb", 0.1547, 0.1144, 0.7604], ["O", 0.5175, 0.5084, 0.9598], ["O", 0.9818, 0.9954, 0.6407], ["O", 0.6751, 0.5189, 0.8456], ["O", 0.7322, 0.6053, 0.7933], ["O", 0.3485, 0.6215, 0.8542], ["O", 0.5598, 0.4399, 0.9083], ["O", 0.1023, 0.0133, 0.8591], ["O", 0.969, 0.9944, 0.9089], ["O", 0.9731, 0.9711, 0.7554], ["Zr", 0.3709, 0.3469, 0.9349], ["Nb", 0.8488, 0.4939, 0.7141], ["O", 0.5363, 0.662, 0.6886], ["O", 0.6512, 0.8256, 0.9622], ["O", 0.2416, 0.0646, 0.7339], ["Zr", 0.8788, 0.8766, 0.8715], ["O", 0.8173, 0.7343, 0.9059], ["Nb", 0.435, 0.9157, 0.7803], ["O", 0.8179, 0.1203, 0.6408], ["O", 0.9271, 0.4978, 0.7963], ["O", 0.5092, 0.8143, 0.8052], ["O", 0.5685, 0.8715, 0.7547], ["O", 0.7408, 0.976, 0.6972], ["Nb", 0.5904, 0.8177, 0.7138], ["Zr", 0.0941, 0.609, 0.7722], ["O", 0.464, 0.5584, 0.8], ["O", 0.8207, 0.8046, 0.682], ["Zr", 0.5331, 0.1211, 0.8395], ["Nb", 0.5512, 0.4413, 0.8098], ["O", 0.3575, 0.2039, 0.9593], ["Nb", 0.2484, 0.4686, 0.7304], ["O", 0.5215, 0.9931, 0.9611], ["O", 0.8804, 0.4938, 0.8619], ["O", 0.6782, 0.8279, 0.6384], ["O", 0.8851, 0.046, 0.8509], ["O", 0.6495, 0.3033, 0.6409], ["O", 0.5657, 0.966, 0.8522], ["Nb", 0.7046, 0.529, 0.9406], ["O", 0.6155, 0.2989, 0.8149], ["O", 0.7927, 0.6238, 0.6382], ["O", 0.6111, 0.2447, 0.8756], ["O", 0.636, 0.0923, 0.7988], ["O", 0.4677, 0.1202, 0.6953], ["N", 0.9727, 0.5252, 0.6831], ["O", 0.1186, 0.5679, 0.9057], ["O", 0.099, 0.4564, 0.8509], ["N", 0.1319, 0.2661, 0.8388], ["O", 0.2898, 0.6361, 0.6419], ["Nb", 0.4918, 0.1502, 0.6566], ["O", 0.0178, 0.5268, 0.9624], ["O", 0.1896, 0.8136, 0.6948], ["O", 0.9277, 0.7915, 0.84], ["O", 0.809, 0.4844, 0.9148], ["O", 0.183, 0.296, 0.7551], ["Zr", 0.3374, 0.9531, 0.7207], ["O", 0.8759, 0.1633, 0.9593], ["Nb", 0.9731, 0.8401, 0.934], ["Zr", 0.7142, 0.9836, 0.8246], ["O", 0.4569, 0.8608, 0.7061], ["O", 0.085, 0.7847, 0.9131], ["O", 0.1928, 0.3459, 0.6409], ["O", 0.5992, 0.9403, 0.9068], ["O", 0.2928, 0.3789, 0.7019], ["Nb", 0.581, 0.7303, 0.7783], ["O", 0.2048, 0.5292, 0.7965], ["O", 0.1762, 0.3146, 0.955], ["O", 0.9687, 0.2284, 0.8986], ["O", 0.6936, 0.7391, 0.7444], ["N", 0.4866, 0.0806, 0.7551], ["Nb", 0.8216, 0.9704, 0.6592], ["O", 0.6798, 0.3863, 0.9639], ["O", 0.4855, 0.9965, 0.6395], ["O", 0.1298, 0.8222, 0.9628], ["O", 0.8011, 0.2075, 0.8397], ["Nb", 0.1438, 0.6737, 0.9409], ["Zr", 0.3313, 0.4929, 0.6652], ["Nb", 0.1785, 0.6419, 0.8692], ["O", 0.9366, 0.6469, 0.7418], ["Nb", 0.5106, 0.7914, 0.8786], ["O", 0.4701, 0.6812, 0.9106], ["Zr", 0.1562, 0.9215, 0.8262], ["Nb", 0.1497, 0.6639, 0.671], ["O", 0.0292, 0.775, 0.7926], ["Nb", 0.6227, 0.2432, 0.7716], ["Nb", 0.2692, 0.4668, 0.8265]]}, "definitions": "The barrier for holes is the channel's valence edge less the insulator's, and that for electrons is the insulator's conduction edge less the channel's. By our own rule, the glass's valence edge passes over one filled level for every 20 anions, which in oxides usually puts it 0.2 to 0.7 eV under the highest, and with nitrogen can put it further. Its conduction edge passes over up to as many empty levels that are spread over fewer than ten atoms.", "run_times": ["r²SCAN and HSE06 on the channel's crystal (4 atoms): 11 s on 16 vCPUs (Intel Xeon).", "melt, quench and vibrations of the glass with PET-MAD, 6 runs (97 atoms): 1,250 to 1,860 s each on 4 vCPUs (AMD EPYC, Intel Xeon).", "r²SCAN relaxation of the glass in the DFT code, 6 runs (97 atoms): 239 to 805 s each on 16 vCPUs (AMD EPYC, Intel Xeon).", "levels of the glass in the DFT code, once with HSE06 and twice with dielectric-dependent PBE0, 6 runs (97 atoms): 203 to 1,897 s each on 16 vCPUs (AMD EPYC, Intel Xeon).", "melt and quench of the insulator on the channel with PET-MAD, 10 runs (283 atoms): 736 to 1,772 s each on 16 vCPUs (AMD EPYC, Intel Xeon).", "r²SCAN relaxation of the stack in the DFT code, 10 runs (373 atoms): 384 to 785 s each on 16 vCPUs (AMD EPYC, Intel Xeon)."]}